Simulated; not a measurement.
{"formula": "LaNiRuSi2", "space_group": "I-4m2", "property": "optical response and colour of a metal", "method": {"name": "r²SCAN", "program": "dft", "known_error": "In our tests on 21 metals, its reflectance near 633 nm missed the measured one by 4 percentage points in the median, but by 19 to 28 in copper, TiN and AuAl₂, and in an earlier test by 38 in VN."}, "notes": ["The spectrum is that of independent particles, without local fields or spin–orbit coupling. The free electrons' damping isn't calculated, but taken as 0.1 eV. The transitions between bands are smeared by 0.1 eV, and their lifetimes, which would smooth peaks and dips, are left out.", "A reflectance is a flat surface's at normal incidence, and the colour is that of its mirror reflection in daylight. They and ε are means over polarisations. The film is free-standing and has that mean ε, and the sunlight is AM1.5G. The sphere is far smaller than the wavelength, and a value for a range is a mean over photon energy. The dip is the lowest clear local minimum from 390 to 750 nm, and its place is only rough.", "r²SCAN misplaces the f levels of La, so the transitions from or to them are unreliable.", "The lowest plasmon is taken as the first energy at which ε₁ rises through zero with an ε₂ under 2, or under 5 if that zero is sharp. The strongest peak of energy loss can lie far higher. Over 8 eV ε₁ often grazes zero, so the plasmon can be many eV wide, and another zero could have counted. Its energy hasn't been tested against measurement."], "structure": {"cell": {"a": 4.035, "c": 10.475}, "sites": [["La", "2a", 0, 0, 0], ["Ni", "2c", 0, 0.5, 0.25], ["Ru", "2d", 0, 0.5, 0.75], ["Si", "4e", 0, 0, 0.3661]], "relaxed_in": "r²SCAN", "starting_structure": "a calculated one from the Alexandria database"}, "values": {"unscreened_plasma_energy_of_free_electrons_eV": 4.07, "least_unscreened_plasma_energy_over_polarisations_eV": 3.42, "polarisation_of_plasmon_and_onset": "along c", "lowest_plasmon_eV": 15.44, "interband_onset_eV": null, "reflectance_percent": {"450 nm": 42, "550 nm": 45, "633 nm": 45, "650 nm": 45}, "permittivity_at_633_nm": {"ε1": 3.5, "ε2": 16}, "dip_in_reflectance": {"wavelength_nm": 540, "reflectance_percent": 45}, "interband_ε2": {"0.5 eV": 37, "0.75 eV": 30, "1 eV": 28, "1.25 eV": 19, "1.5 eV": 17, "2 eV": 16, "3 eV": 10, "5 eV": 7.6}, "colour_CIELAB": {"L*": 74, "a*": -3, "b*": 3, "C*": 4}, "sunlight_absorbed_by_an_opaque_piece_percent": 47, "daylight_through_a_10_nm_film_percent": 28, "width_of_hyperbolic_range_eV": 0.0, "absorption_of_a_small_sphere_in_water_um2_per_um3": {"400 to 700 nm": 17, "700 to 1350 nm": 7.4}, "mean_interband_ε2_from_800_to_2500_nm": 26}, "ground_state": {"method": "r²SCAN", "program": "dft", "energy_above_hull_meV_per_atom": 36, "magnetic_order": "none"}, "notes_on_the_results": {"notes": ["The free electrons' plasma energy is 4.07 eV (3.4 across c and 5.1 along c). The plasmon is given for light polarised along c, where the crystal conducts best. That polarisation's ε₁ first rises through zero at 1.69 eV, but with an ε₂ of 8.0 that is too damped to count as a plasmon. The lowest zero that is sharp, or has little loss, is the plasmon at 15.44 eV.", "Up to 8 eV, the mean ε₂ of the transitions between bands has local peaks of 38 at 0.5 eV and 11 at 4.0 eV. For light polarised along c, the ε₂ of the transitions between bands is already over 1 at 0.3 eV, the lowest energy that is looked at, so no onset is given. A clear window, in which it stays under 1 just above the plasmon, is looked for only where the plasmon lies under 5 eV.", "At 633 nm, by axis, ε is 3.9 + 19i across c and 2.7 + 8.4i along c. Depending on the polarisation, it reflects 50% across c and 34% along c, a contrast of 16 points.", "The absorption of a small sphere of it in water has no strong, clear peak between 0.5 and 5 eV, but rises to 49 μm² per μm³ by 5 eV. The sphere's plasmon needs ε₁ near −3.5 and a small ε₂.", "From 0.53 eV to 1.68 eV, ε₁ is negative for one polarisation and positive for another, and that is the widest of several such stretches. But to count as hyperbolic it has to be larger in size than ε₂ in both, and no such range is 0.05 eV wide. Within that stretch it comes nearest at 0.76 eV, where ε is 13 + 34i across c and −46 + 31i along c."]}, "run_times": {"this_property": ["r²SCAN single point with independent-particle optics (5 atoms, 864 k-points, 76 bands, k·p interpolation between the k-points): 74 s on 4 vCPUs (AMD EPYC)."]}}